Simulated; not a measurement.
{"material": "amorphous Si₇₁B₂₁Ca₈ oxide", "nominal_atomic_percent": {"B": 7.46, "Ca": 2.84, "O": 64.48, "Si": 25.22}, "how_its_cells_were_made": "The learned potential PET-MAD-S 1.6 cooled 6 melts of about 101 atoms (starting temperature 4400 to 4500 K) at 120 K/ps, with its pressure corrected to DFT's, to 45% of their starting temperature, and then to 300 K in a few ps. VASP, in r²SCAN+rVV10 without spin, then relaxed each glass's atoms and volume at 0 K. Springs kept the hot anions from pairing. So fast a quench leaves more disorder than a real glass has, and the composition may really crystallise or unmix.", "cell": "Number 2 of 6. One cell's values scatter about the glass's.", "atoms_in_the_cell": {"B": 8, "Ca": 3, "O": 67, "Si": 26}, "structure": {"method": "A learned potential's quench, last relaxed in r²SCAN+rVV10 by our DFT code.", "cubic_cell_side_angstrom": 11.759, "positions_angstrom": {"B": [[11.5, 5.29, 2.75], [0.41, 0.26, 3.77], [5.19, 4.71, 5.83], [9.75, 5.14, 0.94], [6.94, 10.13, 1.01], [10.88, 9.7, 10.44], [1.48, 2.07, 0.69], [3.27, 6.23, 0.5]], "Ca": [[10.67, 2.53, 0.0], [1.74, 9.89, 8.41], [1.24, 10.67, 0.29]], "O": [[6.74, 6.85, 1.06], [11.51, 8.18, 7.75], [11.03, 6.9, 9.93], [6.23, 5.71, 8.71], [0.45, 4.25, 3.28], [5.14, 10.38, 5.68], [4.06, 11.17, 8.13], [0.95, 11.38, 7.14], [8.93, 1.35, 0.06], [1.38, 3.32, 11.69], [5.3, 6.07, 5.95], [1.69, 8.98, 1.72], [7.81, 3.78, 3.84], [8.31, 6.91, 10.05], [10.87, 5.51, 7.7], [5.61, 9.05, 8.13], [10.24, 8.83, 2.53], [3.73, 5.24, 8.94], [0.62, 1.58, 3.43], [5.0, 3.99, 6.97], [10.07, 2.71, 2.8], [9.81, 5.1, 11.31], [0.5, 8.75, 4.18], [8.64, 5.88, 6.38], [10.29, 10.32, 6.85], [0.97, 11.09, 2.94], [10.44, 1.09, 6.95], [9.74, 7.5, 0.39], [11.32, 6.46, 3.36], [1.48, 6.45, 8.63], [7.67, 1.61, 2.36], [6.11, 4.41, 1.92], [11.09, 3.0, 5.24], [5.75, 7.77, 10.64], [4.78, 10.12, 10.35], [5.61, 3.27, 9.36], [2.6, 6.27, 11.05], [8.56, 5.08, 1.56], [4.14, 7.2, 0.89], [7.0, 4.88, 11.12], [0.58, 1.13, 0.56], [2.46, 11.29, 10.21], [4.69, 1.02, 10.21], [3.42, 9.05, 6.58], [11.39, 11.67, 4.83], [8.92, 8.21, 7.44], [3.05, 5.1, 1.27], [9.83, 7.84, 4.96], [6.63, 6.16, 3.73], [5.32, 4.08, 4.6], [5.81, 9.32, 1.07], [8.61, 4.71, 8.88], [2.9, 9.8, 4.03], [10.96, 5.02, 1.52], [8.85, 1.68, 4.86], [6.81, 11.46, 0.81], [8.15, 9.53, 1.16], [3.52, 7.97, 9.26], [6.43, 2.15, 0.01], [7.21, 7.92, 5.51], [4.83, 8.08, 4.38], [9.24, 3.4, 6.9], [10.51, 9.93, 0.03], [0.4, 9.64, 10.17], [2.64, 2.25, 1.47], [4.13, 3.41, 11.38], [9.89, 9.55, 9.46]], "Si": [[8.67, 7.47, 6.03], [7.49, 5.55, 9.7], [5.25, 2.44, 10.71], [2.85, 6.48, 9.47], [4.67, 10.0, 7.19], [5.12, 4.54, 8.49], [9.73, 6.66, 10.79], [9.65, 8.99, 1.04], [7.53, 1.18, 0.76], [3.96, 11.42, 9.79], [2.88, 3.63, 0.6], [5.59, 7.83, 0.52], [8.56, 2.4, 3.43], [6.44, 4.56, 3.52], [9.36, 4.89, 7.45], [7.06, 5.28, 0.93], [10.15, 9.14, 7.9], [4.96, 8.7, 9.6], [5.99, 7.09, 4.89], [11.32, 11.55, 6.47], [4.02, 9.32, 5.03], [1.53, 9.55, 3.16], [9.88, 2.24, 6.0], [10.9, 7.98, 3.75], [11.66, 6.72, 8.46], [11.47, 2.86, 3.69]]}}, "density": {"method": "The volume that VASP's r²SCAN+rVV10 gave after the learned potential's quench.", "known_error": "It was 4% from the measured density (root mean square) in 45 oxide glasses and dense films.", "caution": "Some of these results are doubtful; see the notes after them.", "g_per_cm3": 2.05, "notes_on_the_results": {"caution": ["In this cell, 11% of the volume lies over 2.2 Å from any atom, where another cell of this glass has 3%. Such holes can put the density, the conductivity and the dielectric constants far under a dense film's."]}}, "thermal_conductivity": {"method": "Calculated by the harmonic theory of Allen and Feldman, in r²SCAN+rVV10 without spin, by our plane-wave PAW DFT code. That relaxed the cell's atoms again at its volume, to 0.003 eV/Å, and found its force constants by perturbation theory, at 500 eV and Γ. They were interpolated to 4×4×4 wavevectors, with the long-ranged forces of the Born charges. A mode's diffusivity sums its couplings to the others by the heat flux, and we gave that sum's delta function a Gaussian's standard deviation of 1.5 meV, which is four spacings of the lower half of the modes. The modes have Bose–Einstein statistics, and the structure is frozen at every temperature. Anharmonicity, the long free paths of sound waves, any electrons' heat and a film's interfaces are left out.", "known_error": "It usually reads low, and it failed its check on films. For about 55 bulk oxide glasses at room temperature, it gave a median 0.8 of the measured value, and 0.65 to 1.1 for eight in ten. About a quarter of those were measured as diffusivities, which we multiplied by our own heat capacities. For 19 oxide and nitride films the median was 0.8 too, but that range was 0.5 to 1.6, and it predicted the changes between one laboratory's films no better than assuming none. In–Zn and In–Ga–Zn oxides read 0.45 to 0.75, and no oxide of Hf or Zr could be checked. Other temperatures are nearly unchecked, and the cold values can be much lower still, as Si₃N₄'s was at 100 K.", "at_300_k_w_per_m_k": 0.657, "along_x_y_and_z_at_300_k_w_per_m_k": [0.547, 0.702, 0.721], "by_temperature_w_per_m_k": {"100 K": 0.345, "150 K": 0.465, "200 K": 0.549, "250 K": 0.61, "300 K": 0.657, "400 K": 0.722, "500 K": 0.764, "600 K": 0.793}}, "dielectric_response": {"method": "Perturbation theory in r²SCAN+rVV10 by our DFT code, on a shifted 2×2×2 mesh, with the ions' part from the harmonic modes at Γ. One soft mode can dominate that part in a cell.", "known_error": "These weren't themselves checked against measurements. In 356 oxide cells both constants were a median 2% above those of a method in VASP, whose static constant erred by about 25% against measured oxides. That one was 1.6 to 1.8 times too high for five of nine films with much La or Zr, and only 0.4 to 0.6 of the four highest measured constants, those of Nb₂O₅, SrTa₂O₆, LaLuO₃ and a bismuth borate.", "electronic_dielectric_constant": 2.09, "static_dielectric_constant": 4.27, "mean_born_charges_e": {"B": 2.11, "Ca": 2.25, "O": -1.56, "Si": 3.12}}, "run_times": ["r²SCAN+rVV10 relaxation, perturbation theory with a field and Allen–Feldman sums in our DFT code (104 atoms): 625 s on 16 vCPUs (Intel Xeon)."]}